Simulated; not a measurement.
{"formula": "CsK2In3Br6", "space_group": "C2/m", "property": "relaxed structure and formation energy", "method": {"name": "r²SCAN+rVV10", "program": "dft"}, "notes": ["A learned potential took the relaxation's first steps, and DFT finished it. No distortion of lower symmetry was looked for, except any that an order of spins or orbitals brings, so the crystal may be unstable against one.", "The hull is built from a list of measured and predicted phases of these elements, in the same method. Most of those were relaxed by a learned potential and then loosely by DFT, which in a few left the potential's cell as it was.", "A label such as In1 counts that element's sites, in the structure's order.", "The formation energy is relative to bcc Cs, bcc K, fcc In and solid Br₂.", "Our list of phases has no other structure of this formula, so none was compared.", "The gap of a halide in r²SCAN+rVV10 is typically 25 to 35% too narrow, by our tests."], "caution": "Some of these results are doubtful; see the notes after them.", "values": {"formation_energy_eV_per_atom": -1.327, "energy_above_hull_meV_per_atom": 54, "cohesive_energy_eV_per_atom": 2.95, "band_gap_eV": 2.63, "gap_is_direct": false, "least_direct_gap_eV": 2.89, "density_g_per_cm3": 4.26, "volume_Å3_per_atom": 33.61, "magnetic_order": "none", "dimensions_of_bonding": 3, "is_polar": false, "nearest_neighbours_Å": {"In–Br": 2.92, "K–Br": 3.22, "Cs–Br": 3.52}, "neighbours": {"Cs": "8 Br (4 at 3.52, 2 at 3.75 and 2 at 3.80 Å) [CsBr₈ cube]", "K": "7 Br at 3.22 to 3.44 Å and 2 In at 3.84 Å", "In1": "8 Br (4 at 3.23, 2 at 3.67 and 2 at 3.81 Å) and 4 K at 3.84 Å", "In2": "6 Br (1 at 2.92 and 5 at 3.32 to 3.74 Å) [1 more Br at 3.88 Å]", "Br1": "3 K (1 at 3.22 and 2 at 3.36 Å), 3 In (2 at 3.32 and 1 at 3.67 Å) and 1 Cs at 3.75 Å", "Br2": "4 In (1 at 2.92, 2 at 3.47 and 1 at 3.81 Å), 2 K at 3.36 Å and 1 Cs at 3.80 Å", "Br3": "3 In (2 at 3.23 and 1 at 3.74 Å), 2 K at 3.34 and 3.44 Å and 2 Cs at 3.52 Å"}, "shortest_distances_of_other_pairs_Å": {"Cs–In": 3.98}, "lowest_mixture_of_other_formulas": [{"formula": "Cs3In2Br9", "space_group": "P6_3/mmc", "share_of_atoms": 0.389, "formation_energy_eV_per_atom": -1.537, "structure_is_from": "Alexandria"}, {"formula": "KBr", "space_group": "Fm-3m", "share_of_atoms": 0.333, "formation_energy_eV_per_atom": -1.979, "structure_is_from": "the Materials Project"}, {"formula": "InBr", "space_group": "Cmcm", "share_of_atoms": 0.167, "formation_energy_eV_per_atom": -0.741, "structure_is_from": "the Materials Project"}, {"formula": "In", "share_of_atoms": 0.111}], "energy_above_that_mixture_meV_per_atom": 54}, "structure": {"cell": {"a": 18.51, "b": 5.239, "c": 8.485, "beta": 78.61}, "sites": [["Cs", "2a", 0, 0, 0], ["K", "4i", 0.345, 0, 0.572], ["In", "2c", 0, 0, 0.5], ["In", "4i", 0.3348, 0, 0.0901], ["Br", "4i", 0.1676, 0, 0.6693], ["Br", "4i", 0.174, 0, 0.1742], ["Br", "4i", 0.498, 0, 0.7238]], "relaxed_in": "r²SCAN+rVV10", "before_relaxation": {"source": "a calculated one from the Alexandria database", "space_group": "C2/m", "cell": {"a": 20.99, "b": 4.829, "c": 9.651, "beta": 102.05}, "sites": [["Cs", "2a", 0, 0, 0], ["K", "4i", 0.3311, 0, 0.656], ["In", "2c", 0, 0, 0.5], ["In", "4i", 0.33, 0, 0.1679], ["Br", "4i", 0.1693, 0, 0.5927], ["Br", "4i", 0.1779, 0, 0.1025], ["Br", "4i", 0.492, 0, 0.7269]]}}, "notes_on_the_results": {"notes": ["The crystal's relaxation moved far from the starting structure.", "Through its 8 Br, In1 shares edges with 6 In, and corners with 6 In. Through its 6 Br, In2 shares edges with 6 In, and corners with 3 In (In–Br–In 109 to 148°). That count leaves out Cs and K.", "No moments survive from a start with parallel spins.", "The band gap is indirect, from the zone-boundary point k = (0.5, 0.5, 0.5) to a point near k = (1, 0.3, 0). The least direct gap lies at a point near k = (1, 0.33, 0). Here k is in the reciprocal axes of the conventional cell."], "on_the_method": {"known_error": "On compounds with a large volume per atom in our tests, it missed measured formation enthalpies by 0.06 eV per atom and volumes by 1.7% on average. Its competing phases and elements may have used any of our builds. Put on one zero, their energies agreed within 0.13 meV per atom in nine of ten, but about one magnetic run in fifty ended in another state."}}, "run_times": {"relaxation_and_ground_state": ["The learned potential PET-MAD, first guess at the structure, which DFT may not use (12 atoms): 12 s on 4 vCPUs (Intel Xeon).", "r²SCAN+rVV10 single point (12 atoms, 25 k-points, spin-polarised): 25 s on 4 vCPUs (Intel Xeon).", "r²SCAN+rVV10 single point (12 atoms, 120 k-points): 9 s on 16 vCPUs (Intel Xeon).", "r²SCAN+rVV10 relaxation, 2 runs (12 atoms): 6 s (24 k-points, 4 steps) and 48 s (25 k-points, 18 steps) on 16 vCPUs (Intel Xeon).", "r²SCAN+rVV10 single point with band energies, 2 runs (12 atoms, 24 k-points): 8 s (bands at 64 k-points) and 12 s (bands at 32 k-points) on 16 vCPUs (Intel Xeon).", "Together these used 25 vCPU-minutes."]}}